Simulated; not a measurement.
{"formula": "SrSnS2", "space_group": "Cm", "property": "spontaneous polarisation and its reversal", "method": {"name": "r²SCAN+rVV10, with a search for a non-polar structure from which the Berry phase could be followed, at 0 K", "program": "The DFT code, with our own scripts for that search", "known_error": "In our tests on eight crystals a second program repeated the reference's energy within about 4 meV per atom, but those references all had sound paths to their crystals, and lay less than 200 meV per atom above them."}, "notes": ["The reference was relaxed with its symmetry held, and is given with its own axes, origin and order of sites.", "References were sought only in the crystal's primitive cell. An antipolar order that needs a larger cell wasn't tried, and could lie far lower, even below the crystal.", "Where a cation has a lone pair, as Pb, Bi and Sn can, r²SCAN can greatly overstate the polar distortion, as it did in PbTiO₃ and Sn₂P₂S₆.", "The values leave out spin–orbit coupling."], "caution": "Some of these results are doubtful; see the notes after them.", "structure": {"cell": {"a": 5.958, "b": 5.909, "c": 5.965, "beta": 95.07}, "sites": [["Sr", "2a", 0, 0, 0], ["Sn", "2a", 0.517, 0, 0.4958], ["S", "2a", 0.0749, 0, 0.5029], ["S", "2a", 0.5035, 0, 0.06]], "relaxed_in": "r²SCAN+rVV10", "starting_structure": "a calculated one from the Alexandria database"}, "values": {"spontaneous_polarisation_μC_per_cm2": null, "switching_barrier_upper_bound_meV_per_atom": null, "polar_well_depth_upper_bound_meV_per_atom": 20.8, "ideal_switching_field_upper_bound_MV_per_cm": null, "reference_energy_above_the_crystal_meV_per_atom": 20.8, "reference_structure": {"space_group": "P4/mmm", "cell": {"a": 4.177, "c": 5.902}, "sites": [["Sr", "1a", 0, 0, 0], ["Sn", "1d", 0.5, 0.5, 0.5], ["S", "1b", 0, 0, 0.5], ["S", "1c", 0.5, 0.5, 0]]}}, "ground_state": {"method": "r²SCAN+rVV10", "program": "dft", "energy_above_hull_meV_per_atom": 30, "magnetic_order": "none"}, "notes_on_the_results": {"notes": ["No firm polarisation or barrier is given. The reference is a non-polar structure halfway to the reversed crystal, but it has no gap, or one under 0.15 eV, in r²SCAN+rVV10 (whose gaps are usually too narrow). Followed across the little gap that is left, its path gives a polarisation of 38.7 μC/cm² along [−0.91 0 −1] and a barrier of 20.8 meV per atom, which are too unsure to be given as values. Each atom is taken straight to a nearby place of its kind in the reversed copy, so routes on which a group turns far, and most on which layers slide, aren't tried.", "The search went on to far references, which take a large shear, or a shift of over 1.2 Å for some atom or 0.56 Å as a root mean square, but any that DFT was given couldn't be relaxed, or changed too far as it relaxed.", "The remaining notes are on the crystal's structure and ground state.", "The crystal lies 30 meV per atom above another structure of this formula, one built by analogy with a form of BaSnS₂, in space group P2_1/c.", "At its size, the gap in r²SCAN+rVV10 is typically 20 to 40% too narrow, by our tests, and can be under half the real one."]}, "run_times": {"this_property": ["r²SCAN+rVV10 relaxation, 5 runs (4 atoms): from 10 s (392 k-points, 3 steps) to 23 s (192 k-points, 11 steps) on 4 vCPUs (Intel Xeon), summing to 80 s.", "r²SCAN+rVV10 single point with band energies, 3 runs (4 atoms, 216 k-points): from 6 s (bands at 12 k-points) to 14 s (bands at 140 k-points) on 4 vCPUs (Intel Xeon), summing to 27 s.", "r²SCAN+rVV10 single point with Berry-phase polarisation (4 atoms, 1,521 k-points): 14 s on 4 vCPUs (Intel Xeon).", "r²SCAN+rVV10 single point with Berry-phase polarisation, 4 runs (4 atoms, 1,521 k-points): 12 to 19 s each on 16 vCPUs (Intel Xeon), summing to 60 s.", "Together these used 24 vCPU-minutes."]}}